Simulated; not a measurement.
{"formula": "MgGe2O5", "space_group": "P-1", "property": "point defect", "of": {"defect": "interstitial Ge"}, "method": {"name": "HSE06 supercell at one k-point, with the atoms held where r²SCAN left them after a search in PBEsol, and corrected for its size", "program": "VASP 6.6.1, with our DFT code for the band gap and the permittivities, and pydefect 0.10.1 for the correction"}, "notes": ["Charges from +4 to 0 were calculated, in a supercell of 80 atoms whose images lie 9.6 Å apart. There, at one mean-value k-point, away from Γ, VASP relaxed 19 defect structures with PBEsol, and then, with r²SCAN, the best at each charge that the defect held. A relaxation stops, often at its first step in the second functional, once it is predicted to gain under 4 meV more in the first or 8 meV in the second, and that gain is counted. One that runs out of steps may have up to 50 meV left. The size correction (after Kumagai and Oba) uses a static permittivity of 10.5 to 12.9 by axis.", "Only its likeliest places were calculated, so a lower one may have been missed. Only the nearest neighbours are listed, so longer bonds may be left out.", "The remaining notes are on the crystal's structure and ground state.", "The gap in r²SCAN is typically 20 to 30% too narrow, by our tests."], "caution": "Some of these results are doubtful; see the notes after them.", "structure": {"cell": {"a": 5.081, "b": 5.491, "c": 6.727, "alpha": 105.87, "beta": 97.64, "gamma": 111.55}, "sites": [["Mg", "2i", 0.3628, 0.7321, 0.2604], ["Ge", "1a", 0, 0, 0], ["Ge", "1b", 0, 0, 0.5], ["Ge", "2i", 0.3083, 0.678, 0.7593], ["O", "2i", 0.0087, 0.356, 0.1507], ["O", "2i", 0.1215, 0.9542, 0.2504], ["O", "2i", 0.2847, 0.8559, 0.5776], ["O", "2i", 0.3122, 0.359, 0.6218], ["O", "2i", 0.408, 0.1965, 0.0045]], "relaxed_in": "r²SCAN", "starting_structure": "a guess, made by putting other elements into another crystal's structure, and relaxing or resizing it with learned potentials"}, "values": {"host_band_gap_eV": 4.66, "stable_charges": [4, 2, 0], "further_charges_may_be_stable": true, "transition_levels": [{"charges": "+4/+2", "above_valence_band_eV": 2.9, "below_conduction_band_eV": 1.76}, {"charges": "+2/0", "above_valence_band_eV": 3.47, "below_conduction_band_eV": 1.19}]}, "ground_state": {"method": "r²SCAN", "program": "our DFT code", "energy_above_hull_meV_per_atom": 33, "magnetic_order": "none"}, "notes_on_the_results": {"notes": ["VASP then ran HSE06 on five of the defect's structures and on the perfect cell, with the atoms held. Those are the states that were stable in r²SCAN or might become so, and the hybrid hasn't tested any other charge. The valence-band top is the perfect cell's highest level, moved by r²SCAN's step from its k-point to the true top, and the gap of 4.7 eV is HSE06's by our DFT code.", "As the Fermi level rises through the gap, the defect's charge goes from +4 to +2, then 0. (+4/+2) lies 2.90 eV above the valence-band top and 1.76 eV below the conduction-band bottom. It takes more than one electron at once (negative U), and there the charge +3 lies 0.62 eV higher. (+2/0) lies 3.47 eV above the valence-band top and 1.19 eV below the conduction-band bottom. It takes more than one electron at once (negative U), and there the charge +1 lies 0.64 eV higher. No negative state was found to be stable in the gap.", "Counting from the valence-band top, the study from r²SCAN's energies, in the same gap, has (+4/+3) at 2.88 eV; (+3/+2) at 2.88 eV; (+2/0) at 3.51 eV. That study's energy at a charge of +3 isn't plain r²SCAN's, whose self-interaction tends to spread a carrier. The trapped electron's energy is taken from its orbital, as calculated in the same structure without that carrier. Not all of that study's levels are settled.", "At a charge of +2, it has 3 O at 1.83 to 1.95 Å. At a charge of 0, it has 3 O at 1.89 to 1.99 Å and 1 Ge at 2.28 Å. At a charge of +4, it has 6 O at 1.86 to 1.92 Å.", "With self-interaction taken out, the study in r²SCAN traps an electron 1.79 eV from the conduction-band bottom, at a charge of +3. Methods can differ by half an eV or more on such a carrier, even on one structure.", "No run was made at a negative charge, since the search stops where PBEsol shows no level of the defect's own for more electrons, so such a state isn't ruled out.", "HSE06 often makes so wide a gap too narrow, by a few tenths of an eV or, in the widest, by over 2 eV, so levels may lie further from one edge or both than is given, and one just inside the true gap may be missed.", "The remaining notes are on the crystal's structure and ground state.", "Learned potentials relaxed some other structures of this formula and put them higher, and DFT didn't calculate them, so one may still be lower."], "on_the_method": {"known_error": "This sort of defect wasn't checked systematically, but donors' levels deeper than 0.1 eV were 0.3 eV from measured ones on average, and anion vacancies' 0.5 eV."}}, "run_times": {"this_property": ["Our DFT code, r²SCAN single point (16 atoms, 60 k-points): 7 s on 4 vCPUs (AMD EPYC).", "Our DFT code, HSE06 single point with band energies (16 atoms, 48 k-points, bands at 1 k-point): 63 s on 16 vCPUs (AMD EPYC).", "Our DFT code, r²SCAN single point with band energies (16 atoms, 120 k-points, bands at 4 k-points): 7 s on 16 vCPUs (AMD EPYC).", "Our DFT code, r²SCAN DFPT Γ-point phonons, permittivity and Born charges with their ground state (16 atoms, 60 k-points, further k-points of its own for the field's response): 37 s on 16 vCPUs (AMD EPYC).", "pydefect, finite-size charge corrections, 30 runs: 2 to 5 s each on 4 vCPUs (AMD EPYC), summing to 80 s.", "Its runs, timed or not, include those on the perfect crystal, and the semilocal search for the defect's structures."]}}